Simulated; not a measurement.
{"formula": "Sc3RuPt2Ga3", "space_group": "P-62m", "property": "phonon-limited electrical resistivity", "method": {"name": "Harmonic phonons and their coupling to the electrons by linear response in PBEsol, with spin–orbit coupling, and then the Boltzmann equation, whose result our own script scales to the converged plasma energy", "program": "dft", "known_error": "In our tests on 16 heavy metals it gave 0.6 to 1.3 times the measured resistivities, and typically 0.85 times."}, "notes": ["The mesh of phonons stands for a supercell 13 Å wide. The electrons' smearing of 0.4 eV, with which the phonons were calculated, can hide a weak charge-density wave. For the sums over the Fermi surface, the phonons and their coupling were interpolated onto a much denser mesh.", "The resistivity that is given without an axis is the inverse of the conductivity's mean over directions, the mean free path is a mean too, and the plasma energy a root mean square.", "In our tests on 19 superconductors, which were without spin–orbit coupling, λ in PBEsol missed the value inferred from experiment by a factor of 1.4 on average.", "It's in PBEsol since we don't run r²SCAN's linear response with spin–orbit coupling."], "caution": "Some of these results are doubtful; see the notes after them.", "values": {"resistivity_300K_microohm_cm": 73, "resistivity_by_axis_300K_microohm_cm": {"a": 67, "c": 86}, "resistivity_rise_300K_percent_per_K": 0.36, "resistivity_77K_microohm_cm": 12, "resistivity_of_8nm_wire_along_best_of_three_axes_300K_microohm_cm": 89, "current_weighted_mean_free_path_300K_nm": 3.5, "drude_lifetime_300K_fs": 8.9, "electronic_thermal_conductivity_by_wiedemann_franz_300K_W_per_m_K": 10, "plasma_energy_eV": 2.7, "plasma_energy_by_axis_eV": {"a": 2.9, "c": 2.4}, "root_mean_square_fermi_speed_1e6_m_per_s": 0.27, "states_of_both_spins_at_fermi_level_per_eV_per_atom": 0.63, "electron_phonon_coupling_lambda": 0.51, "transport_electron_phonon_coupling": 0.52, "phonon_energy_below_which_half_of_the_transport_coupling_lies_meV": 14, "phonon_energy_below_which_half_of_the_resistivity_at_77K_lies_meV": 11}, "structure": {"cell": {"a": 7.319, "c": 3.274}, "sites": [["Sc", "3f", 0.388, 0, 0], ["Ru", "1a", 0, 0, 0], ["Pt", "2d", "1/3", "2/3", 0.5], ["Ga", "3g", 0.7254, 0, 0.5]], "relaxed_in": "r²SCAN", "starting_structure": "a calculated one from the Open Quantum Materials Database"}, "ground_state": {"method": "r²SCAN", "program": "dft", "energy_above_hull_meV_per_atom": 0, "magnetic_order": "none"}, "notes_on_the_results": {"notes": ["The values aren't for the structure given, but for the one to which it relaxes again in PBEsol without spin–orbit coupling, where its volume is 2.2% smaller.", "The density of states is averaged over much less than 0.1 eV, and a mean over that range differs from it.", "In μΩ cm, the resistivity is 1207 times the transport coupling, λ_tr, over the square of the plasma energy in eV, times 0.96 for how fully 300 K excites the phonons, and times 0.92 for the rest: the current favours the states that scatter least, and the bands change within kT of the Fermi level. The rise with temperature and the value at 77 K are by Ziman's formula, which at 77 K lay 10 to 80% above the full Boltzmann equation in our tests.", "The wire is a square one along a, the best of three directions at right angles, whose walls scatter every electron diffusely. Wires in other directions may differ: in our two tests on cubic metals, they gave up to 7% more in NiAl, and about twice as much in ReO₃.", "The mean free path isn't scaled to the converged plasma energy, and its convergence with the mesh for the Fermi surface wasn't checked. With an eighth of the points on the mesh for the Fermi surface, the resistivity comes out within 1%, and the wire's differs by 1%. The full mesh's density of states is within 3% of the converged one. The phonons' own mesh wasn't refined."]}, "run_times": {"this_property": ["PBEsol single point, 2 runs (9 atoms): 10 s (112 k-points) and 20 s (735 k-points) on 4 vCPUs (Intel Xeon).", "PBEsol relaxation (9 atoms, 275 k-points, 5 steps): 21 s on 4 vCPUs (Intel Xeon).", "PBEsol+SOC DFPT electron–phonon coupling with its ground state, Boltzmann resistivity and Eliashberg equations (9 atoms, 432 k-points, 16-point q-mesh, 5,488-point fine k- and q-mesh): 42 min on 60 vCPUs (Intel Xeon).", "Together these used 42 vCPU-hours."]}}